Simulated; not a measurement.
{"formula": "PaCo2Ni", "space_group": "P4/mmm", "property": "plasma frequency and Fermi velocity", "method": {"name": "r²SCAN", "program": "The DFT code and BoltzTraP2 26.3.1", "known_error": "In our tests on 28 metals, its plasma frequencies missed the measured ones by 13% in the median and were mostly too high, most of all in the magnets Fe and FeSn, at 1.7 and 2.6 times the measured."}, "notes": ["BoltzTraP2 interpolated the bands from 336 irreducible k-points. The sums over the Fermi surface are at 300 K, without spin–orbit coupling. The plasma frequency is Drude's, unscreened. All electrons are taken to have one mean free path λ, which isn't calculated. Correlations that make electrons heavier are left out.", "In reality an actinide's 5f bands are much changed by spin–orbit coupling and by correlation, which are left out, so these figures are only a rough guide wherever those bands reach the Fermi level.", "These are the figures of the magnetic order that is given, and can change much with that order.", "The remaining notes are on the crystal's structure and ground state.", "Few compounds of Pa have been made, so a missing competing phase is likelier than usual.", "r²SCAN puts the magnetic metals Cr, Fe and Co too low in energy beside many of their compounds, so one that has been made can seem unstable, most of all where that element is among its competing phases.", "DFT can miss strong correlation in the 5f bands of protactinium, so the real states at the Fermi level may be quite different.", "r²SCAN can give a metal moments that are too large, or that the real one lacks, and can choose the wrong order."], "values": {"plasma_frequency_eV": 4.08, "rms_fermi_velocity_1e5_m_per_s": 3.73, "resistivity_times_mean_free_path_1e-16_ohm_m2": 14.6, "lowest_plasma_frequency_eV": 3.92, "highest_plasma_frequency_eV": 4.16, "resistivity_times_mean_free_path_along_best_axis_1e-16_ohm_m2": 14.2, "resistivity_times_mean_free_path_along_worst_axis_1e-16_ohm_m2": 15.6, "spin_polarisation_of_current_percent": -5}, "structure": {"cell": {"a": 3.846, "c": 3.681}, "sites": [["Pa", "1a", 0, 0, 0], ["Co", "2e", 0, 0.5, 0.5], ["Ni", "1c", 0.5, 0.5, 0]], "relaxed_in": "r²SCAN", "starting_structure": "a calculated one from the Open Quantum Materials Database"}, "ground_state": {"method": "r²SCAN", "program": "dft", "energy_above_hull_meV_per_atom": 39, "magnetic_order": "ferrimagnetic"}, "notes_on_the_results": {"notes": ["The plasma frequency is 4.16 eV in the ab plane and 3.92 along c, with a root mean square of 4.08.", "The resistivity times λ is 14.2 × 10⁻¹⁶ Ω m² in the ab plane and 15.6 along c, with a harmonic mean of 14.6.", "The mean plasma frequency is 2.82 eV for the majority spin and 2.95 eV for the minority spin, which add in squares. In these sums the two spins have 0.05 and 0.57 states per eV and atom, with root-mean-square velocities of 8.86 and 2.82 × 10⁵ m/s. With one relaxation time, the current's spin polarisation is 5%, in favour of the minority spin."]}, "run_times": {"this_property": ["r²SCAN single point with band energies (4 atoms, 3,744 k-points, bands at 135 k-points, spin-polarised): 33 s on 4 vCPUs (Intel Xeon).", "r²SCAN single point with band energies, 2 runs (4 atoms, 3,744 k-points, spin-polarised): 20 s (bands at 336 k-points) and 20 s (bands at 320 k-points) on 16 vCPUs (Intel Xeon).", "BoltzTraP2, band interpolation and Boltzmann transport, 2 runs (4 atoms, 7 bands): 12 s (135 irreducible k-points) and 14 s (336 irreducible k-points) on 4 vCPUs (AMD EPYC).", "Together these used 15 vCPU-minutes."]}}